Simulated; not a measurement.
{"series": "Rh(CH2CHCH2)(CO)2* + O* → Rh(CO)2* + CH2CH(CH2)O*, on the clean faces of conductors", "what_changes": "the face", "about": "These values are gathered from the members' own records, and the series may have further members that aren't given here. A pair of members is compared in the methods that have both. The methods disagree on it if two put it in opposite orders, each by more than any stated margin, and it's otherwise too close to tell if one is within that margin. Signs are counted likewise. A percentage is null where the mean size is within the margin. Agreement between methods doesn't show that they're right.", "quantities": [{"quantity": "the reaction's energy, in eV", "methods_and_checks": ["Plane-wave PAW DFT. rev-vdW-DF2 made the structures and vibrations, from starts that learned potentials proposed, and r²SCAN+rVV10, optB88-vdW and RPBE are single points on those structures. optB88-vdW is close kin to rev-vdW-DF2, so their agreement shows little, and RPBE has no dispersion, so it binds large fragments too weakly. A star marks what is adsorbed. Each fragment is alone in its cell on a clean face, where a film that grows is crowded and rough. Energies are electronic, with no zero-point energy unless they say so. Against 9 binding energies of H, O and small molecules on Ru, Rh and Ir, derived from measurements, the mean absolute error was 0.33 eV (29% of the mean size) in rev-vdW-DF2, 0.49 (43%) in r²SCAN+rVV10, 0.33 (29%) in optB88-vdW and 0.29 (25%) in RPBE. In rev-vdW-DF2, all of them were too strong. RPBE's error is mostly that of NH₃ and two alkanes, which it binds too weakly or not at all. In rev-vdW-DF2, 7 differences between them of over 0.2 eV (0.61 on average) were 25% off, and 100% had the right sign. So rev-vdW-DF2 missed our pass mark (0.2 eV and 25%, with differences under 50% off and 85% right in sign). Trends between faces are barely tested. No measured case had a halogen, a precursor or a large ligand, or was on Mo or a compound. In all 26 whole reactions that were checked against tabulated enthalpies (of metal halides, carbonyls and RuO₄), all four methods put the way from the gaseous precursor to the film too far uphill, by a mean 1.6 to 1.9 eV a molecule (47% to 57% of the mean size). Their spread doesn't show this error, and how it's shared among the steps is unknown."], "members": [{"member": "Rh(100)", "rev-vdW-DF2": 0.25, "r²SCAN+rVV10": 0.34, "optB88-vdW": 0.16, "RPBE": 0.11}, {"member": "Rh(211)", "rev-vdW-DF2": 0.99, "r²SCAN+rVV10": 1.0, "optB88-vdW": 1.01, "RPBE": 1.04}], "agreement": {"margin": 0.05, "all methods but RPBE": {"on_each_member's_sign": {"agree": 2, "disagree": 0}, "on_each_pair's_order": {"agree": 1, "disagree": 0}}, "all methods": {"on_each_member's_sign": {"agree": 2, "disagree": 0}, "on_each_pair's_order": {"agree": 1, "disagree": 0}}, "r²SCAN+rVV10 against rev-vdW-DF2": {"on_each_member's_sign": {"agree": 2, "disagree": 0}, "on_each_pair's_order": {"agree": 1, "disagree": 0}, "mean_difference": 0.05, "mean_absolute_difference_as_percent_of_the_mean_size": 8.1, "mean_absolute_difference_in_changes_between_members_as_percent_of_their_mean_size": 10.8}, "optB88-vdW against rev-vdW-DF2": {"on_each_member's_sign": {"agree": 2, "disagree": 0}, "on_each_pair's_order": {"agree": 1, "disagree": 0}, "mean_difference": -0.035, "mean_absolute_difference_as_percent_of_the_mean_size": 8.9, "mean_absolute_difference_in_changes_between_members_as_percent_of_their_mean_size": 14.9}, "RPBE against rev-vdW-DF2": {"on_each_member's_sign": {"agree": 2, "disagree": 0}, "on_each_pair's_order": {"agree": 1, "disagree": 0}, "mean_difference": -0.045, "mean_absolute_difference_as_percent_of_the_mean_size": 15.3, "mean_absolute_difference_in_changes_between_members_as_percent_of_their_mean_size": 25.7}}}, {"quantity": "the barrier, as the rise from the reactants to the highest of them, the top and the products, in eV", "methods_and_checks": ["Plane-wave PAW DFT. rev-vdW-DF2 made the structures and vibrations, from starts that learned potentials proposed, and r²SCAN+rVV10, optB88-vdW and RPBE are single points on those structures. optB88-vdW is close kin to rev-vdW-DF2, so their agreement shows little, and RPBE has no dispersion, so it binds large fragments too weakly. A star marks what is adsorbed. Each fragment is alone in its cell on a clean face, where a film that grows is crowded and rough. Energies are electronic, with no zero-point energy unless they say so. Against 15 barriers of small molecules on Ru, Rh, Ir and NiAl, derived from measurements (three are those of functionals that match molecular beams, one of them RPBE), the mean absolute error was 0.41 eV (46% of the mean size) in rev-vdW-DF2, 0.50 (55%) in r²SCAN+rVV10, 0.35 (39%) in optB88-vdW and 0.16 (18%) in RPBE. On average rev-vdW-DF2 put the 7 from the gas 0.56 eV (77%) too low, the 5 splittings on the surface 0.29 eV (31%) too low and the 3 recombinations 0.28 eV (22%) too high. In rev-vdW-DF2, 29 differences between them of over 0.2 eV (0.87 on average) were 58% off, and 86% had the right sign. So rev-vdW-DF2 missed our pass mark (0.2 eV and 25%, with differences under 50% off and 85% right in sign). RPBE met it. Trends between faces are barely tested. No measured case had a halogen, a precursor or a large ligand, or was on Mo or a silicide. In all 26 whole reactions that were checked against tabulated enthalpies (of metal halides, carbonyls and RuO₄), all four methods put the way from the gaseous precursor to the film too far uphill, by a mean 1.6 to 1.9 eV a molecule (47% to 57% of the mean size). Their spread doesn't show this error, and how it's shared among the steps is unknown."], "members": [{"member": "Rh(100)", "rev-vdW-DF2": 1.28, "r²SCAN+rVV10": 1.46, "optB88-vdW": 1.2, "RPBE": 1.22}, {"member": "Rh(211)", "r²SCAN+rVV10": 2.46, "optB88-vdW": 2.32, "RPBE": 2.72}]}]}